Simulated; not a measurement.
{"formula": "PrNbO4", "space_group": "C2/c", "property": "phonon spectrum", "method": {"name": "harmonic phonons by finite displacements in r²SCAN", "program": "Our DFT code for the forces and phonopy 4.13 for the interpolation, with our own scripts for the force constants and sums", "known_error": "In our tests of r²SCAN on insulators without moments, the highest optical frequency at Γ, without any longitudinal shift, was typically 1.3% from the measured one (91 crystals) and the entropy at 298 K 1.2% (62), with nine in ten within about 6 and 4%, but one soft polar mode was 30% too low."}, "notes": ["The force constants are from frozen waves at 6 distinct wavevectors, on a superlattice that is at least 10 Å across.", "The LO–TO splitting is from Born charges and ε∞ found by perturbation theory in our DFT code with r²SCAN.", "The optical frequencies at Γ are without the shift of the longitudinal modes.", "The sums over the modes are given whether or not the crystal survives to each temperature, and leave out anharmonicity and thermal expansion.", "The sums also lack the part of the 4f electrons that are held in the core.", "An instability between the calculated wavevectors could be missed, as could a weak one to a uniform strain.", "The Debye temperature is that of a Debye spectrum with the same mean frequency, and can lie far from the usual one, which rests on the sound waves.", "Wavevectors q are in the reciprocal axes of the conventional cell. After ≡ comes the shortest equivalent one.", "Our tests of these vibrations against measurement had no crystal with a partly filled 4f shell in the core.", "The remaining notes are on the crystal's structure and ground state.", "Pr is calculated as trivalent, with its 4f electrons held in the core, so their moment and levels are left out. Its PAW file is pslibrary's, regenerated with an added f projector that was set by agreement with VASP.", "Pr's filled 4f level can really lie above the anions' bands, and narrow the gap greatly.", "The gap in r²SCAN is usually too narrow, unless a real 4f level lies inside it."], "caution": "Some of these results are doubtful; see the notes after them.", "values": {"has_imaginary_modes": false, "highest_frequency_cm-1": 837, "optical_frequencies_at_gamma_cm-1": [98, 103, 116, 127, 163, 164, 167, 180, 187, 198, 206, 222, 230, 265, 297, 323, 330, 336, 341, 355, 399, 411, 424, 433, 503, 614, 640, 650, 663, 685, 686, 797, 811], "highest_longitudinal_frequency_at_gamma_cm-1": 837, "frequencies_at_zone_boundary_cm-1": {"q = (1/2, 1/2, 0)": [47, 94, 108, 112, 124, 134, 137, 141, 165, 174, 177, 190, 191, 206, 221, 225, 272, 293, 308, 332, 358, 360, 377, 401, 415, 416, 448, 460, 622, 643, 650, 660, 718, 788, 810, 813], "q = (1, 0, 0) ≡ (0, 1, 0)": [55, 64, 78, 98, 102, 111, 112, 142, 144, 160, 168, 180, 191, 224, 237, 237, 262, 293, 317, 320, 372, 388, 392, 396, 404, 407, 447, 479, 616, 648, 671, 683, 720, 741, 807, 825], "q = (1/2, 1/2, 1/2)": [65, 93, 95, 114, 125, 139, 154, 156, 161, 175, 182, 188, 207, 210, 227, 242, 284, 305, 307, 322, 358, 367, 378, 404, 415, 420, 431, 451, 622, 629, 656, 664, 699, 799, 801, 829], "q = (0, 0, 1/2)": [80, 80, 111, 111, 125, 125, 144, 144, 185, 185, 194, 194, 205, 205, 235, 235, 303, 303, 315, 315, 358, 358, 379, 379, 414, 414, 443, 443, 631, 631, 671, 671, 735, 735, 807, 807], "q = (1, 0, 1/2)": [88, 88, 97, 97, 120, 120, 143, 143, 180, 180, 194, 194, 205, 205, 228, 228, 302, 302, 322, 322, 355, 355, 390, 390, 420, 420, 441, 441, 637, 637, 657, 657, 737, 737, 811, 811]}, "dispersion_cm-1": {"(ζ, 0, 0)": {"ζ = 0": [0, 0, 0, 102, 103, 116, 127, 163, 167, 180, 180, 188, 198, 222, 230, 242, 265, 297, 323, 336, 341, 351, 372, 399, 411, 424, 433, 503, 640, 640, 650, 685, 686, 797, 807, 811], "ζ = 1/2*": [56, 81, 107, 117, 127, 128, 137, 146, 161, 175, 175, 185, 203, 204, 217, 241, 246, 297, 313, 333, 353, 375, 387, 391, 410, 414, 448, 458, 625, 638, 653, 659, 725, 783, 807, 816], "ζ = 1": [55, 64, 78, 98, 102, 111, 112, 142, 144, 160, 168, 180, 191, 224, 237, 237, 262, 293, 317, 320, 372, 388, 392, 396, 404, 407, 447, 479, 616, 648, 671, 683, 720, 741, 807, 825]}, "(0, ζ, 0)": {"ζ = 0": [0, 0, 0, 98, 103, 116, 127, 164, 166, 167, 180, 187, 198, 206, 230, 262, 282, 297, 323, 330, 336, 341, 355, 399, 411, 424, 467, 507, 614, 650, 663, 685, 686, 757, 811, 823], "ζ = 1/2*": [33, 46, 74, 85, 110, 111, 117, 148, 150, 169, 174, 179, 196, 222, 229, 255, 275, 297, 304, 331, 351, 361, 374, 399, 409, 419, 459, 493, 614, 649, 667, 685, 700, 752, 808, 825], "ζ = 1": [55, 64, 78, 98, 102, 111, 112, 142, 144, 160, 168, 180, 191, 224, 237, 237, 262, 293, 317, 320, 372, 388, 392, 396, 404, 407, 447, 479, 616, 648, 671, 683, 720, 741, 807, 825]}, "(0, 0, ζ)": {"ζ = 0": [0, 0, 0, 103, 115, 116, 127, 163, 167, 178, 180, 196, 198, 222, 229, 230, 265, 297, 323, 332, 336, 341, 385, 399, 411, 424, 433, 503, 640, 650, 662, 685, 686, 797, 808, 811], "ζ = 1/4*": [44, 67, 113, 114, 128, 134, 143, 157, 162, 163, 178, 196, 215, 226, 230, 237, 246, 306, 316, 331, 338, 342, 393, 400, 404, 420, 431, 469, 630, 660, 663, 668, 694, 792, 806, 807], "ζ = 1/2": [80, 80, 111, 111, 125, 125, 144, 144, 185, 185, 194, 194, 205, 205, 235, 235, 303, 303, 315, 315, 358, 358, 379, 379, 414, 414, 443, 443, 631, 631, 671, 671, 735, 735, 807, 807]}}, "density_of_states": {"bin_width_cm-1": 50, "percent_of_modes": [1, 6, 14, 14, 10, 5, 8, 8, 10, 2, 0, 0, 6, 6, 2, 3, 6]}, "mean_frequency_cm-1": 350, "mean_frequency_by_element_cm-1": {"Pr": 144, "Nb": 263, "O": 424}, "debye_temperature_of_the_mean_frequency_K": 672, "widest_gap_cm-1": 106, "branch_groups": [{"branches": 28, "range_cm-1": [0, 507], "kinetic_energy_percent": {"O": 61, "Pr": 21, "Nb": 18}}, {"branches": 8, "range_cm-1": [613, 837], "kinetic_energy_percent": {"O": 86, "Nb": 13}}], "zero_point_energy_meV_per_atom": 65.1, "vibrational_free_energy_meV_per_atom": {"50 K": 65, "100 K": 63, "200 K": 53, "298 K": 35, "600 K": -56, "1000 K": -232}, "vibrational_entropy_J_per_K_mol_atoms": {"50 K": 1.5, "100 K": 5.6, "200 K": 14.0, "298 K": 20.9, "600 K": 35.9, "1000 K": 48.1}, "isochoric_heat_capacity_J_per_K_mol_atoms": {"50 K": 3.3, "100 K": 8.7, "200 K": 15.6, "298 K": 19.2, "600 K": 23.1, "1000 K": 24.2}, "isochoric_specific_heat_at_298_K_J_per_g_K": 0.387, "mean_on_site_force_constant_N_per_m": {"Pr": 212, "Nb": 626, "O": 211}, "rms_displacement_along_one_axis_at_298_K_Å": null, "rms_displacement_along_one_axis_at_0_K_Å": {"Pr": 0.032, "Nb": 0.034, "O": 0.059}, "rms_displacement_by_axis_at_298_K_Å": null}, "structure": {"cell": {"a": 7.382, "b": 11.471, "c": 5.237, "beta": 132.08}, "sites": [["Pr", "4e", 0, 0.1281, 0.25], ["Nb", "4e", 0, 0.6097, 0.25], ["O", "8f", 0.1516, 0.2932, 0.6595], ["O", "8f", 0.2419, 0.4658, 0.1787]], "relaxed_in": "r²SCAN", "starting_structure": "a calculated one from the Materials Project"}, "ground_state": {"method": "r²SCAN", "program": "our DFT code", "energy_above_hull_meV_per_atom": 0, "magnetic_order_without_4f_moments": "none"}, "notes_on_the_results": {"notes": ["The zone's boundary is listed only where a wave doubles the cell. The softest mode there has 40% of its kinetic energy on Pr, 34% on Nb and 27% on O. O moves furthest.", "In the interpolation, a few waves near zero frequency give 14% of the atoms' mass-weighted mean square displacement when warm. So the displacements at 298 K are unsettled and may be far off, and those at 0 K and the sums at 50 to 200 K are less sure than the rest.", "The dispersion's lines are in the reciprocal axes of the conventional cell, and run from Γ up to the wave that doubles the primitive cell. A point with * is interpolated, which is least sure for the lowest branches, and can make a real mode imaginary. At ζ = 0 the longitudinal modes have their shift for that direction. Here the interpolation may well make the lowest modes too soft."]}, "run_times": {"this_property": ["Our DFT code, r²SCAN single point, 85 runs: from 13 s (12 atoms, 72 k-points) to 91 s (24 atoms, 36 k-points) on 4 vCPUs, summing to 58 min.", "Our DFT code, r²SCAN DFPT permittivity and Born charges with their ground state (12 atoms, 60 k-points): 59 s on 16 vCPUs (AMD EPYC).", "phonopy, phonon spectrum and thermal properties from given force constants (12 atoms): 6 s on 4 vCPUs (AMD EPYC).", "phonopy, phonon density of states from given force constants (12 atoms): 4 s on 4 vCPUs (AMD EPYC).", "phonopy, phonon dispersion from given force constants (12 atoms): 2 s on 4 vCPUs (AMD EPYC).", "Together these used 4.1 vCPU-hours."]}}